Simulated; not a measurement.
{"formula": "MnNb4O12", "space_group": "P1", "property": "phonon spectrum", "method": {"name": "harmonic phonons by finite displacements in r²SCAN+U", "program": "The DFT code for the forces and phonopy 4.13 for the interpolation, with our own scripts for the force constants and sums", "known_error": "In our tests of r²SCAN on magnetic insulators, mostly with a U, the highest optical frequency at Γ, without any longitudinal shift, was typically 1% from the measured one and at worst 35% (17 crystals), and the entropy, which lacks the spins' part, up to 22% too low (4)."}, "notes": ["The force constants are from frozen waves at 8 distinct wavevectors, on a superlattice that is at least 10 Å across.", "The LO–TO splitting is from Born charges and ε∞ found by perturbation theory with PBEsol+U, on the crystal as relaxed in PBEsol+U, with a U of 3.9 eV on Mn, so the longitudinal modes and the highest frequency are less sure than the rest.", "The optical frequencies at Γ are without the shift of the longitudinal modes.", "The sums over the modes are given whether or not the crystal survives to each temperature, and leave out anharmonicity, thermal expansion and the spins' part.", "An instability between the calculated wavevectors could be missed, as could a weak one to a uniform strain.", "The Debye temperature is that of a Debye spectrum with the same mean frequency, and can lie far from the usual one, which rests on the sound waves.", "Wavevectors q are in the reciprocal axes of the conventional cell.", "The remaining notes are on the crystal's structure and ground state.", "In our tests on oxides, the gap in r²SCAN with a U missed measured ones by 0.5 eV on average, and was about as often too wide as too narrow.", "r²SCAN+U can choose the wrong magnetic order, or give one to a crystal that really has none."], "caution": "Some of these results are doubtful; see the notes after them.", "values": {"has_imaginary_modes": false, "highest_frequency_cm-1": 971, "optical_frequencies_at_gamma_cm-1": [69, 92, 120, 140, 152, 170, 177, 190, 195, 199, 210, 220, 247, 255, 261, 268, 278, 291, 294, 314, 319, 337, 347, 362, 364, 388, 394, 414, 415, 421, 435, 449, 462, 495, 498, 508, 534, 572, 585, 588, 630, 652, 673, 684, 737, 861, 884, 954], "highest_longitudinal_frequency_at_gamma_cm-1": 966, "frequencies_at_zone_boundary_cm-1": {"q = (1/2, 1/2, 0)": [43, 59, 79, 104, 120, 135, 141, 161, 170, 185, 191, 204, 214, 227, 232, 241, 257, 269, 276, 281, 293, 300, 322, 328, 342, 346, 354, 371, 376, 395, 407, 418, 427, 438, 439, 466, 495, 498, 511, 546, 574, 587, 602, 644, 661, 677, 720, 839, 858, 898, 941], "q = (0, 0, 1/2)": [48, 50, 76, 84, 117, 130, 150, 156, 164, 168, 182, 189, 202, 212, 241, 246, 252, 270, 279, 290, 299, 307, 308, 324, 329, 348, 360, 387, 389, 406, 412, 420, 431, 439, 447, 470, 497, 503, 509, 553, 574, 585, 630, 646, 653, 682, 730, 770, 872, 938, 962], "q = (1/2, 1/2, 1/2)": [51, 64, 110, 121, 125, 136, 151, 155, 173, 182, 192, 207, 219, 231, 243, 252, 255, 261, 268, 276, 291, 298, 313, 334, 341, 349, 360, 367, 382, 389, 395, 412, 426, 442, 447, 461, 498, 507, 534, 544, 572, 580, 594, 645, 650, 693, 721, 838, 849, 909, 946], "q = (0, 1/2, 0)": [73, 91, 94, 122, 130, 144, 153, 158, 168, 176, 192, 195, 207, 229, 237, 254, 261, 266, 273, 280, 293, 300, 309, 335, 338, 348, 358, 371, 388, 391, 399, 413, 430, 437, 445, 465, 489, 497, 533, 536, 575, 603, 614, 639, 670, 683, 723, 837, 880, 907, 956], "q = (1/2, 0, 0)": [81, 97, 116, 124, 130, 143, 155, 158, 164, 170, 188, 193, 203, 231, 240, 247, 263, 273, 276, 283, 288, 299, 312, 322, 335, 340, 358, 365, 375, 403, 407, 411, 426, 439, 448, 468, 488, 500, 522, 531, 577, 599, 622, 651, 676, 699, 736, 830, 887, 894, 945], "q = (0, 1/2, 1/2)": [94, 97, 111, 124, 142, 148, 153, 157, 175, 181, 192, 202, 215, 217, 235, 248, 257, 271, 277, 278, 296, 299, 312, 321, 335, 346, 364, 370, 382, 391, 406, 411, 420, 437, 443, 465, 490, 507, 533, 541, 575, 603, 606, 645, 663, 707, 723, 830, 879, 907, 966], "q = (1/2, 0, 1/2)": [94, 106, 123, 130, 144, 145, 152, 156, 164, 183, 189, 196, 201, 223, 243, 254, 265, 270, 279, 285, 289, 290, 312, 324, 329, 345, 353, 369, 378, 393, 406, 414, 420, 437, 444, 466, 493, 512, 525, 532, 579, 605, 622, 655, 677, 699, 737, 817, 880, 905, 954]}, "dispersion_cm-1": {"(ζ, 0, 0)": {"ζ = 0": [0, 0, 0, 69, 92, 120, 147, 152, 174, 184, 195, 199, 206, 220, 223, 248, 256, 268, 274, 287, 291, 298, 315, 337, 337, 352, 363, 376, 392, 394, 414, 417, 430, 448, 450, 464, 497, 503, 513, 555, 574, 586, 618, 630, 673, 683, 729, 827, 873, 889, 957], "ζ = 1/4*": [45, 68, 81, 95, 115, 132, 147, 159, 169, 185, 194, 197, 206, 219, 234, 244, 261, 269, 274, 282, 290, 304, 307, 331, 336, 351, 355, 374, 382, 399, 410, 416, 429, 441, 449, 466, 491, 503, 515, 545, 573, 597, 623, 636, 675, 693, 732, 828, 879, 891, 953], "ζ = 1/2": [81, 97, 116, 124, 130, 143, 155, 158, 164, 170, 188, 193, 203, 231, 240, 247, 263, 273, 276, 283, 288, 299, 312, 322, 335, 340, 358, 365, 375, 403, 407, 411, 426, 439, 448, 468, 488, 500, 522, 531, 577, 599, 622, 651, 676, 699, 736, 830, 887, 894, 945]}, "(0, ζ, 0)": {"ζ = 0": [0, 0, 0, 69, 92, 120, 144, 156, 171, 178, 195, 198, 200, 210, 226, 247, 260, 265, 276, 288, 291, 310, 318, 333, 341, 347, 362, 373, 388, 397, 415, 421, 426, 436, 450, 464, 496, 501, 534, 541, 574, 588, 604, 635, 659, 675, 720, 842, 868, 898, 960], "ζ = 1/4*": [44, 56, 86, 93, 110, 128, 146, 153, 166, 187, 195, 199, 207, 220, 230, 249, 258, 266, 272, 283, 293, 310, 315, 333, 340, 349, 355, 376, 387, 393, 406, 415, 429, 438, 449, 463, 493, 499, 529, 546, 576, 588, 611, 636, 668, 679, 719, 839, 874, 902, 959], "ζ = 1/2": [73, 91, 94, 122, 130, 144, 153, 158, 168, 176, 192, 195, 207, 229, 237, 254, 261, 266, 273, 280, 293, 300, 309, 335, 338, 348, 358, 371, 388, 391, 399, 413, 430, 437, 445, 465, 489, 497, 533, 536, 575, 603, 614, 639, 670, 683, 723, 837, 880, 907, 956]}, "(0, 0, ζ)": {"ζ = 0": [0, 0, 0, 69, 93, 120, 141, 161, 170, 178, 191, 195, 206, 220, 234, 250, 256, 268, 274, 288, 294, 302, 318, 324, 339, 348, 362, 380, 392, 406, 413, 415, 426, 436, 453, 462, 496, 507, 514, 553, 573, 585, 630, 644, 657, 676, 726, 761, 871, 933, 958], "ζ = 1/4*": [28, 36, 69, 77, 90, 128, 145, 159, 170, 173, 187, 191, 205, 217, 236, 247, 255, 271, 279, 285, 296, 301, 316, 324, 336, 349, 360, 384, 391, 406, 412, 417, 428, 438, 451, 466, 496, 506, 510, 553, 573, 585, 630, 645, 655, 679, 728, 765, 872, 936, 960], "ζ = 1/2": [48, 50, 76, 84, 117, 130, 150, 156, 164, 168, 182, 189, 202, 212, 241, 246, 252, 270, 279, 290, 299, 307, 308, 324, 329, 348, 360, 387, 389, 406, 412, 420, 431, 439, 447, 470, 497, 503, 509, 553, 574, 585, 630, 646, 653, 682, 730, 770, 872, 938, 962]}}, "density_of_states": {"bin_width_cm-1": 50, "percent_of_modes": [1, 5, 8, 10, 8, 11, 9, 8, 10, 4, 5, 4, 3, 4, 2, 0, 2, 2, 2, 1]}, "mean_frequency_cm-1": 388, "mean_frequency_by_element_cm-1": {"Mn": 338, "Nb": 240, "O": 442}, "debye_temperature_of_the_mean_frequency_K": 745, "widest_gap_cm-1": 17, "branch_groups": [{"branches": 36, "range_cm-1": [0, 471], "kinetic_energy_percent": {"O": 63, "Nb": 30}}, {"branches": 11, "range_cm-1": [488, 738], "kinetic_energy_percent": {"O": 86}}, {"branches": 4, "range_cm-1": [753, 971], "kinetic_energy_percent": {"O": 93}}], "zero_point_energy_meV_per_atom": 72.2, "vibrational_free_energy_meV_per_atom": {"50 K": 72, "100 K": 71, "200 K": 63, "298 K": 48, "600 K": -33, "1000 K": -194}, "vibrational_entropy_J_per_K_mol_atoms": {"50 K": 1.0, "100 K": 4.0, "200 K": 11.3, "298 K": 17.9, "600 K": 32.5, "1000 K": 44.5}, "isochoric_heat_capacity_J_per_K_mol_atoms": {"50 K": 2.3, "100 K": 6.9, "200 K": 14.4, "298 K": 18.4, "600 K": 22.8, "1000 K": 24.1}, "isochoric_specific_heat_at_298_K_J_per_g_K": 0.506, "mean_on_site_force_constant_N_per_m": {"Mn": 457, "Nb": 483, "O": 229}, "rms_displacement_along_one_axis_at_298_K_Å": null, "rms_displacement_along_one_axis_at_0_K_Å": null, "rms_displacement_by_axis_at_298_K_Å": null}, "structure": {"cell": {"a": 5.067, "b": 5.544, "c": 7.592, "alpha": 83.86, "beta": 88.9, "gamma": 89.72}, "sites": [["Mn", "1a", 0.0003, -0.001, 0.0002], ["Nb", "1a", 0.0119, 0.6032, 0.7944], ["Nb", "1a", 0.4707, 0.1175, 0.2945], ["Nb", "1a", 0.5098, 0.1384, 0.7801], ["Nb", "1a", 0.9732, 0.6076, 0.3171], ["O", "1a", 0.1029, 0.6827, 0.0587], ["O", "1a", 0.1865, 0.9547, 0.7784], ["O", "1a", 0.1899, 0.3416, 0.3588], ["O", "1a", 0.2998, 0.8417, 0.3687], ["O", "1a", 0.3232, 0.138, 0.055], ["O", "1a", 0.3353, 0.4616, 0.7553], ["O", "1a", 0.6047, 0.1281, 0.5534], ["O", "1a", 0.6851, 0.4496, 0.2565], ["O", "1a", 0.7236, 0.8578, 0.8804], ["O", "1a", 0.8155, 0.9711, 0.2159], ["O", "1a", 0.8363, 0.3024, 0.8892], ["O", "1a", 0.8769, 0.6437, 0.5706]], "relaxed_in": "r²SCAN+U (U = 1.7 eV on Mn)", "starting_structure": "a calculated one from the Materials Project"}, "ground_state": {"method": "r²SCAN+U", "program": "dft", "energy_above_hull_meV_per_atom": 53, "magnetic_order": "antiferromagnetic"}, "notes_on_the_results": {"notes": ["No mode is imaginary at the wavevectors that were calculated. Between them the interpolation dips to 15i cm⁻¹ in a few modes, which is probably its own error.", "The zone's boundary is listed only where a wave doubles the cell. The softest mode there has 87% of its kinetic energy on Nb and 13% on O. Nb moves furthest.", "The displacements are unsettled and may be far off, and the sums at 50 to 200 K are less sure than the rest, since they rest on the longest waves, which the interpolation makes too soft.", "The forces are those of its calculated antiferromagnetic order at 0 K.", "The dispersion's lines are in the reciprocal axes of the conventional cell, and run from Γ up to the wave that doubles the primitive cell. A point with * is interpolated, which is least sure for the lowest branches, and can make a real mode imaginary. At ζ = 0 the longitudinal modes have their shift for that direction. Here the interpolation may well make the lowest modes too soft."]}, "run_times": {"this_property": ["r²SCAN+U single point, 460 runs (spin-polarised): from 25 s (34 atoms, 64 k-points) to 7.8 min (68 atoms, 32 k-points) on 16 vCPUs, summing to 15 h.", "PBEsol+U single point, 2 runs (34 atoms, spin-polarised): 37 s (3×3×3 k-mesh) and 2.0 min (100 k-points) on 16 vCPUs (Intel Xeon).", "PBEsol+U relaxation (34 atoms, 3×3×3 k-mesh, spin-polarised, 7 steps): 46 s on 16 vCPUs (Intel Xeon).", "PBEsol+U single point with band energies, 3 runs (34 atoms, 100 k-points, spin-polarised): from 76 s (bands at 59 k-points) to 3.5 min (bands at 125 k-points) on 16 vCPUs (Intel Xeon), summing to 6.9 min.", "PBEsol+U DFPT permittivity and Born charges with their ground state (34 atoms, 45 k-points, further k-points of its own for the field's response, spin-polarised): 4.7 min on 16 vCPUs (Intel Xeon).", "phonopy, phonon spectrum and thermal properties from given force constants (17 atoms): 9 s on 4 vCPUs (AMD EPYC).", "phonopy, phonon density of states from given force constants (17 atoms): 4 s on 4 vCPUs (AMD EPYC).", "phonopy, phonon dispersion from given force constants (17 atoms): 2 s on 4 vCPUs (AMD EPYC).", "Together these used 244 vCPU-hours."]}}